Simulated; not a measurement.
{"formula": "MgAu5In4", "space_group": "P1", "property": "Mössbauer parameters", "of": {"nucleus": "197Au"}, "method": {"name": "r²SCAN", "program": "dft", "known_error": "Those of linear gold(I) were 11 to 38% too small, and those of square-planar gold(III) up to 1.9 mm/s off, most of all where the measured one is near zero."}, "notes": ["Spin–orbit coupling is left out, which can move the gradients at and beside Au and In. In our tests it moved some heavy elements' by next to nothing, and Bi's in Bi₂Se₃ by over half.", "The line was fitted to shifts from −1.47 to +2.45 mm/s, so one outside that range may be further off."], "values": {"sites": {"Au1": {"isomer_shift_mm_per_s": null, "quadrupole_splitting_mm_per_s": -1.02, "Vzz_1e21_V_per_m2": -9.39, "asymmetry": 0.34, "Vzz_axis": "at 12° to its shortest bond (to In)"}, "Au2": {"isomer_shift_mm_per_s": null, "quadrupole_splitting_mm_per_s": -1.36, "Vzz_1e21_V_per_m2": -11.9, "asymmetry": 0.69, "Vzz_axis": "at 60° to its shortest bond (to Mg)"}, "Au3": {"isomer_shift_mm_per_s": null, "quadrupole_splitting_mm_per_s": -1.77, "Vzz_1e21_V_per_m2": -15.3, "asymmetry": 0.76, "Vzz_axis": "at 80° to its shortest bond (to Mg)"}, "Au4": {"isomer_shift_mm_per_s": null, "quadrupole_splitting_mm_per_s": -1.93, "Vzz_1e21_V_per_m2": -16.7, "asymmetry": 0.76, "Vzz_axis": "at 46° to its shortest bond (to In)"}, "Au5": {"isomer_shift_mm_per_s": null, "quadrupole_splitting_mm_per_s": 0.84, "Vzz_1e21_V_per_m2": 7.66, "asymmetry": 0.46, "Vzz_axis": "at 82° to its shortest bond (to Au)"}}}, "structure": {"cell": {"a": 5.587, "b": 5.818, "c": 7.212, "alpha": 96.93, "beta": 107.1, "gamma": 104.8}, "sites": [["Mg", "1a", 0, 0, 0], ["Au", "1a", 0.1694, 0.6392, 0.8071], ["Au", "1a", 0.3544, 0.2913, 0.3514], ["Au", "1a", 0.5481, 0.1033, 0.0336], ["Au", "1a", 0.7802, 0.8203, 0.5892], ["Au", "1a", 0.9903, 0.5275, 0.1439], ["In", "1a", 0.2774, 0.8728, 0.5086], ["In", "1a", 0.5453, 0.6701, 0.1736], ["In", "1a", 0.576, 0.4339, 0.7694], ["In", "1a", 0.8895, 0.2597, 0.4627]], "relaxed_in": "r²SCAN", "starting_structure": "a calculated one from the Alexandria database"}, "ground_state": {"method": "r²SCAN", "program": "dft", "energy_above_hull_meV_per_atom": 81, "magnetic_order": "none"}, "notes_on_the_results": {"notes": ["The parameters are for atoms at rest. Velocities are for the γ ray of 77.3 keV. The splitting has the sign of eQVzz, for the ground level's tabulated quadrupole moment Q of +547 mb (Stone, IAEA, INDC(NDS)-0833, 2021). A site's number counts its element's sites in the structure's order.", "At Au1 the isomer shift comes out as +2.90 mm/s.", "At Au2 the isomer shift comes out as +3.84 mm/s.", "At Au3 the isomer shift comes out as +3.35 mm/s.", "At Au4 the isomer shift comes out as +4.39 mm/s.", "At Au5 the isomer shift comes out as +2.97 mm/s.", "By Löwdin's projections in the DFT code, Au2's d orbitals hold 9.68 electrons, and dxy + dx²−y² − (dxz + dyz)/2 − dz² is +0.03, with z along the axis of Vzz; Au3's d orbitals hold 9.74 electrons, and dxy + dx²−y² − (dxz + dyz)/2 − dz² is +0.03, with z along the axis of Vzz; Au4's d orbitals hold 9.68 electrons, and dxy + dx²−y² − (dxz + dyz)/2 − dz² is +0.03, with z along the axis of Vzz. These counts move charge from anions to cations, so they compare only between sites with like neighbours, and to about 0.03 electron. A positive imbalance makes Vzz more positive, but uneven p orbitals, which aren't counted, often outweigh it.", "The isomer shift is against a source in Pt, from the density at the nucleus by a straight line that is fitted to the measured shifts of 12 sites. It misses those by nearly a fifth of their range, so the shift isn't given as a value."]}, "run_times": {"this_property": ["r²SCAN single point with electric field gradients (10 atoms, 2,100 k-points): 77 s on 16 vCPUs (AMD EPYC).", "r²SCAN single point with electric field gradients on a coarser k-mesh as a check (10 atoms, 1,056 k-points): 2.5 min on 16 vCPUs (Intel Xeon).", "r²SCAN single point (10 atoms, 486 k-points): 60 s on 16 vCPUs (AMD EPYC).", "Together these used 76 vCPU-minutes."]}}